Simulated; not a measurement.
{"formula": "Sr2TbAlSe5", "space_group": "Cmc2_1", "property": "point defect", "of": {"defect": "Er on Tb's site"}, "method": {"name": "r²SCAN+rVV10 supercell at one k-point, searched from several starting structures in PBEsol, corrected for its size, and set against HSE06's band edges, with the 4f electrons of Er held in the core, as many as Er³⁺ has", "program": "VASP 6.6.1, with our DFT code for the band edges and the permittivity, and pydefect 0.10.1 for the correction", "known_error": "This sort of defect wasn't checked systematically, but donors' levels deeper than 0.1 eV were 0.4 eV from measured ones on average, and anion vacancies' 0.6 eV; any level at which the 4f shell of Er gains or loses an electron is missing, and so is any charge that needs one, and localised holes were up to 0.8 eV too deep; formation energies were 0.5 eV off for Schottky and Frenkel pairs, nearly all in halides, and a like calculation of neutral oxygen vacancies was 0.8 eV off."}, "notes": ["Charges from +2 to −2 were calculated, in a supercell of 54 atoms whose images lie 11.0 Å apart. There, at one mean-value k-point, away from Γ, VASP relaxed 16 defect structures with PBEsol, and then, with r²SCAN+rVV10, the best at each charge that the defect held. A relaxation stops, often at its first step in the second functional, once it is predicted to gain under 4 meV more in the first or 8 meV in the second, and that gain is counted. One that runs out of steps may have up to 50 meV left. The size correction (after Kumagai and Oba) uses a static permittivity of 12.5 to 13.1 by axis.", "The 4f electrons of Er are held in the core, so any band edge, level or trapping that they would bring is left out.", "The remaining notes are on the crystal's structure and ground state.", "Tb is calculated as trivalent, with its 4f electrons held in the core, so their moment and levels are left out. Its PAW file is pslibrary's, regenerated with an added f projector that was set by agreement with VASP.", "The gap in r²SCAN+rVV10 is usually too narrow, but the 4f levels that are left out, above all Pr's and Tb's, can really lie inside a wide gap, and make the real one narrower still."], "caution": "Some of these results are doubtful; see the notes after them.", "values": {"host_band_gap_eV": 2.46, "stable_charges": [1, 0], "transition_levels": [{"charges": "+1/0", "above_valence_band_eV": 0.0, "below_conduction_band_eV": 2.46}], "formation_energy_with_fermi_level_at_valence_band_top_eV": {"+2": 0.71, "+1": 0.01, "0": 0.01}, "formation_energy_with_fermi_level_in_mid_gap_eV": 0.01, "growth_for_these_energies": {"favours_the_defect": "most", "chemical_potentials_from_elements_at_0_K_eV": {"Er": -5.39, "Tb": -5.4}, "in_equilibrium_with": ["the phases into which the crystal would decompose, in its place", "solid SrTb₂Se₄ from the Materials Project", "solid SrEr₂Se₄ from the Materials Project"]}, "unpaired_electrons_outside_4f_shells": {"+1": 1, "0": 0}}, "structure": {"cell": {"a": 4.088, "b": 18.367, "c": 12.823}, "sites": [["Sr", "4a", 0, 0.1168, 0], ["Sr", "4a", 0, 0.1248, 0.3561], ["Tb", "4a", 0, 0.2064, 0.655], ["Al", "4a", 0, 0.4425, 0.2549], ["Se", "4a", 0, 0.0423, 0.6505], ["Se", "4a", 0, 0.2941, 0.0053], ["Se", "4a", 0, 0.3166, 0.3137], ["Se", "4a", 0, 0.356, 0.6761], ["Se", "4a", 0, 0.4975, 0.9148]], "relaxed_in": "r²SCAN+rVV10", "starting_structure": "a calculated one from the Alexandria database"}, "ground_state": {"method": "r²SCAN+rVV10", "program": "our DFT code", "energy_above_hull_meV_per_atom": 8, "magnetic_order_without_4f_moments": "none"}, "notes_on_the_results": {"notes": ["Aligned by the mean electrostatic potential, HSE06's valence-band top lies 0.30 eV below r²SCAN+rVV10's, and its conduction-band bottom 0.13 eV above r²SCAN+rVV10's, whose gap is 2.03 eV with the supercell's settings. The 4f electrons of Tb are held in the core, so any band edge, level or trapping that they would bring is left out. Unless it is said below, a deep level stays put while those edges move, so its depth changes by that edge's shift.", "At the level (+1/0) the hole is localised on a pair of Se that were 4.09 Å apart, though it is at the point of spreading. Its energy is taken from the orbital that it empties, in the distorted cell with that orbital filled, since r²SCAN would spread it out, and moves with the valence-band top from r²SCAN to HSE06.", "At a charge of 0, it has 6 Se at 2.73 to 2.98 Å, where Tb had 6 Se at 2.76 to 3.01 Å. At a charge of +1 the defect has the localised hole. It is shared by two Se, which close from 4.09 to 3.96 Å and hold 42% and 20% of its orbital.", "At a charge of +2 it or the atoms near it can rearrange, but the best such structure that was found misses being stable by 0.69 eV where it comes nearest: it has 6 Se at 2.70 to 2.89 Å, where Tb had 6 Se at 2.76 to 3.01 Å, and lies 0.5 Å off the site, and 2 Se atoms have moved 0.8 Å off their sites, and two Se have formed a bond of 2.45 Å.", "These energies put the crystal 8 meV per atom above its competing phases of other formulas, which is within the functional's error, so it is taken as level with them, which narrows the chemical potentials' range or fixes them.", "These further numbers aren't settled. The distortion that traps the hole costs 0.48 eV, so that its light would peak at 1.98 eV.", "The level (+1/0) lies so near the valence-band top that the charge +1 may not be stable. An electron that might trap itself beside it wasn't sought. Only the nearest neighbours are listed, so longer bonds may be left out. HSE06 often makes so wide a gap too narrow, by a few tenths of an eV or, in the widest, by over 2 eV, so levels may lie further from one edge or both than is given, and one just inside the true gap may be missed. The edges' error also passes into the formation energies of charged states, and of those with a shallow or localised carrier."]}, "run_times": {"this_property": ["Our DFT code, r²SCAN single point, 2 runs (18 atoms): 32 s (20 k-points) and 84 s (80 k-points) on 4 vCPUs (Intel Xeon).", "Our DFT code, r²SCAN single point with band energies (18 atoms, 20 k-points, bands at 48 k-points): 29 s on 16 vCPUs (Intel Xeon).", "Our DFT code, r²SCAN single point with band energies, 2 runs (18 atoms): 26 s (20 k-points, bands at 9 k-points) and 61 s (81 k-points, bands at 4 k-points) on 4 vCPUs (Intel Xeon).", "Our DFT code, HSE06 single point (18 atoms, 20 k-points): 3.3 min on 16 vCPUs (Intel Xeon).", "Our DFT code, r²SCAN DFPT Γ-point phonons, permittivity and Born charges with their ground state (18 atoms, 40 k-points, 384-point k-mesh for the field's response in a reduced basis): 40 min on 16 vCPUs (Intel Xeon).", "pydefect, finite-size charge corrections, 21 runs: 2 to 6 s each on 4 vCPUs (AMD EPYC), summing to 61 s.", "Its runs, timed or not, include those on the perfect crystal, and any on an element, but not those behind its hull of competing phases."]}}